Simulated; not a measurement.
{"formula": "Nb2VIr", "space_group": "Ama2", "property": "orbital make-up of the electronic states", "method": {"name": "r²SCAN, with Löwdin's projections of the states", "program": "our DFT code", "known_error": "In our tests on 61 crystals, our DFT code and VASP agreed within 0.05 eV on a centre and 1 point on a share nine times in ten, but another choice of orbitals often changes a share by 10 to 60% of itself, and typically moves a centre by 0.1 eV, or by 0.3 for an early metal's d and 0.7 for a metal's p."}, "notes": ["Our DFT code projects the states on free atoms' orbitals, made orthogonal by Löwdin's method, and our own script averages over energy, so counts and shares are approximate.", "A shell's centre is the mean energy of the middle 80% of its filled states, over all its element's atoms, and its marks are the means around their 10% and 90% points. Its count includes its share of the bonds, so a formally empty shell has one too.", "Energies are from the Fermi level, and states are counted down to −12 eV, or −17 for Nb 4d and V 3d. A shell may have gaps between its marks, so its centre is a mean and needn't be a level. Weight in a distant band can pull a mark far out, and the centre too.", "Densities of states are of both spins, and are converged to about 5%, except beside narrow peaks and in dips. Those at the Fermi level are averaged over about 0.1 eV, so beside a steep edge they take in its tail.", "The rest of the states lies in shells that aren't named, such as most elements' outer s, or in no orbital, as between the atoms. Most metals' empty p shells aren't projected on, so their neighbours' counts and shares take in part of that weight.", "These states are calculated without spin–orbit coupling, which would split Ir 5d."], "values": {"filled_shells": {"Nb 4d": {"electrons_per_atom": 4.3, "centre_eV": -2.55, "lower_mark_eV": -4.9, "upper_mark_eV": -0.8}, "V 3d": {"electrons_per_atom": 3.8, "centre_eV": -1.78, "lower_mark_eV": -4.2, "upper_mark_eV": -0.5}, "Ir 5d": {"electrons_per_atom": 7.8, "centre_eV": -3.71, "lower_mark_eV": -4.8, "upper_mark_eV": -1.8}}, "states_at_the_fermi_level_per_eV_per_atom": 0.56, "mean_states_per_eV_per_atom_in_ranges_from_the_fermi_level": {"−1.5 to 0 eV": 0.94, "−0.3 to 0 eV": 0.47, "0 to 0.3 eV": 0.92, "0 to 1.5 eV": 1.01}, "shares_at_the_fermi_level_percent": {"Nb 4d": 40, "V 3d": 38, "Ir 5d": 13, "the rest": 9}, "states_at_the_fermi_level_per_eV_per_atom_of_its_element": {"Nb 4d": 0.45, "V 3d": 0.85, "Ir 5d": 0.28}}, "structure": {"cell": {"a": 5.063, "b": 7.101, "c": 7.086}, "sites": [["Nb", "4a", 0, 0, 0], ["Nb", "4b", 0.25, 0.1246, 0.3814], ["V", "4b", 0.25, 0.3761, 0.1303], ["Ir", "4b", 0.25, 0.2474, 0.7533]], "relaxed_in": "r²SCAN", "starting_structure": "a calculated one from the Open Quantum Materials Database"}, "ground_state": {"method": "r²SCAN", "program": "our DFT code", "energy_above_hull_meV_per_atom": 49, "magnetic_order": "none"}, "notes_on_the_results": {"notes": ["Within 1.5 eV of the Fermi level the density of states, per eV and atom and averaged over about 0.1 eV, is highest (1.43) at −1.45 eV. It stays above half of that from −2.18 to −0.68 eV, which reaches beyond those 1.5 eV. Within 1.5 eV of the Fermi level it is lowest (0.45) at −0.15 eV."]}, "run_times": {"this_property": ["Our DFT code, r²SCAN single point with density of states (8 atoms, 7×7×7 k-mesh, 13×13×13 k-mesh for the density of states): 31 s on 16 vCPUs (AMD EPYC)."]}}